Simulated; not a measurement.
{"formula": "Li8Mn2Pa2O11", "space_group": "P1", "property": "relaxed structure and formation energy", "method": {"name": "r²SCAN+U (U = 1.7 eV on Mn)", "program": "dft", "known_error": "On oxides and halides with a U in our tests, it missed measured formation enthalpies by 0.03 eV per atom and volumes by 1% on average."}, "notes": ["The values with spin–orbit coupling rest on a further run, with no atom moved and the spins started along c. All the others leave it out. With Pa to Cm we haven't tested the coupling's effect on the formation energy against measurement, and it can differ much between functionals and between programs.", "The hull is built from a list of measured and predicted phases of these elements, in the same method. Most of those were relaxed by a learned potential and then loosely by DFT, which in a few left the potential's cell as it was.", "The energies of the metals with a U, and of O₂, F₂ and Cl₂, each have a shift that is fitted to measured formation enthalpies.", "A label such as Li1 counts that element's sites, in the structure's order.", "The formation energy is relative to bcc Li, Mn's fitted energy, tetragonal Pa and O₂'s fitted energy.", "Our list of phases has no other structure of this formula, so none was compared.", "Few compounds of Pa have been made, so a missing competing phase is likelier than usual.", "Protactinium has no stable isotope, so this crystal is radioactive.", "In our tests on oxides of divalent Mn or Ni, the gap in r²SCAN with a U was mostly too narrow, by up to 1.8 eV.", "r²SCAN+U can choose the wrong magnetic order, or give one to a crystal that really has none."], "values": {"formation_energy_eV_per_atom": -2.608, "energy_above_hull_meV_per_atom": 68, "band_gap_eV": 1.76, "gap_is_direct": false, "least_direct_gap_eV": 1.92, "density_g_per_cm3": 5.22, "volume_Å3_per_atom": 11.12, "magnetic_order": "ferrimagnetic", "kind_of_order_is_decided_in_this_method": true, "net_moment_μB_per_formula_unit": 0.0, "formation_energy_with_spin_orbit_eV_per_atom": -2.618, "band_gap_with_spin_orbit_eV": 1.72, "dimensions_of_bonding": 3, "is_polar": true, "nearest_neighbours_Å": {"Li–O": 1.88, "Mn–O": 2.05, "Pa–O": 2.06}, "neighbours": {"Li1 and Li5": "6 O at 2.09 to 2.41 Å [LiO₆ octahedron, uneven bonds, angles 80 to 101°]", "Li2": "5 O (4 at 1.97 to 2.14 and 1 at 2.53 Å)", "Li3": "3 O (1 at 1.88, 1 at 1.92 and 1 at 1.93 Å) [LiO₃, with angles of 95, 110 and 129°]", "Li4": "4 O at 1.96 to 2.09 Å [LiO₄, with angles of 98 to 139°]", "Li6": "5 O (4 at 1.96 to 2.03 and 1 at 2.81 Å), 1 Li at 2.61 Å and 2 Mn at 2.68 and 2.76 Å", "Li7": "5 O (4 at 2.00 to 2.12 and 1 at 2.77 Å) and 3 Li (1 at 2.53, 1 at 2.66 and 1 at 2.70 Å) [2 more O at 3.30 to 3.38 Å]", "Li8": "5 O at 1.96 to 2.36 Å [LiO₅ square pyramid]", "Mn1": "6 O at 2.15 to 2.25 Å [MnO₆ octahedron, angles 84 to 100°]", "Mn2": "5 O at 2.05 to 2.21 Å, 4 Li at 2.68 to 3.00 Å and 3 Pa (1 at 3.11 and 2 at 3.16 Å)", "Pa1": "6 O (5 at 2.06 to 2.20 and 1 at 2.90 Å), 2 Li at 3.03 and 3.11 Å and 3 Mn (1 at 3.10, 1 at 3.11 and 1 at 3.16 Å)", "Pa2": "6 O at 2.11 to 2.27 Å [PaO₆ octahedron, angles 79 to 105°]", "O1": "2 Li at 1.88 and 1.97 Å, 1 Mn at 2.05 Å and 2 Pa at 2.27 and 2.90 Å", "O2": "1 Pa at 2.06 Å, 4 Li (2 at 2.09, 1 at 2.81 and 1 at 2.86 Å) and 1 Mn at 2.15 Å", "O3": "4 Li at 1.96 to 2.40 Å, 1 Pa at 2.18 Å and 1 Mn at 2.20 Å", "O4": "4 Li at 2.00 to 2.23 Å, 1 Mn at 2.17 Å and 1 Pa at 2.22 Å", "O5": "3 Li (1 at 1.97, 1 at 2.03 and 1 at 2.19 Å), 1 Pa at 2.13 Å and 1 Mn at 2.21 Å", "O6": "4 Li (2 at 1.92 to 1.98 and 2 at 2.36 to 2.53 Å), 1 Mn at 2.07 Å and 1 Pa at 2.18 Å", "O7": "4 Li at 1.93 to 2.14 Å, 1 Pa at 2.21 Å and 1 Mn at 2.25 Å", "O8": "3 Li (1 at 1.96, 1 at 1.98 and 1 at 2.09 Å), 1 Pa at 2.18 Å and 1 Mn at 2.18 Å", "O9": "4 Li (3 at 2.09 to 2.37 and 1 at 2.77 Å), 1 Pa at 2.11 Å and 1 Mn at 2.19 Å", "O10 and O11": "4 Li at 2.02 to 2.41 Å, 1 Pa at 2.15 to 2.20 Å and 1 Mn at 2.09 to 2.22 Å"}, "shortest_distances_of_other_pairs_Å": {"Li–Li": 2.51}, "lowest_mixture_of_other_formulas": [{"formula": "Li3PaO4", "space_group": "I4/mmm", "share_of_atoms": 0.522, "formation_energy_eV_per_atom": -2.972, "structure_is_by_analogy": true}, {"formula": "Li7PaO6", "space_group": "P1", "share_of_atoms": 0.304, "formation_energy_eV_per_atom": -2.575, "structure_is_by_analogy": true}, {"formula": "MnO", "space_group": "Fm-3m", "share_of_atoms": 0.174, "formation_energy_eV_per_atom": -1.97, "structure_is_from": "the Materials Project"}], "energy_above_that_mixture_meV_per_atom": 68}, "structure": {"cell": {"a": 5.168, "b": 5.59, "c": 9.254, "alpha": 94.81, "beta": 104.02, "gamma": 97.01}, "sites": [["Li", "1a", 0, 0, 0], ["Li", "1a", -0.0286, 0.4544, 0.5284], ["Li", "1a", 0.4223, 0.6643, 0.4683], ["Li", "1a", 0.4808, 0.8353, 0.046], ["Li", "1a", 0.4813, 0.2487, 0.9118], ["Li", "1a", 0.4943, 0.1492, 0.2744], ["Li", "1a", 0.4879, 0.6653, 0.7848], ["Li", "1a", 0.5166, 0.2915, 0.5939], ["Mn", "1a", -0.0171, 0.4914, 0.8334], ["Mn", "1a", 0.0092, 0.0309, 0.3265], ["Pa", "1a", 0.0055, 0.504, 0.1722], ["Pa", "1a", 0.9715, 0.974, 0.6577], ["O", "1a", 0.0892, 0.7693, 0.4668], ["O", "1a", 0.2059, 0.3531, 0.0284], ["O", "1a", 0.2227, 0.8511, 0.8544], ["O", "1a", 0.2232, 0.3369, 0.698], ["O", "1a", 0.2425, 0.8495, 0.1901], ["O", "1a", 0.2642, 0.3555, 0.3544], ["O", "1a", 0.7089, 0.6242, 0.6374], ["O", "1a", 0.7478, 0.1316, 0.467], ["O", "1a", 0.7337, 0.133, 0.7834], ["O", "1a", 0.7359, 0.6156, 0.9822], ["O", "1a", 0.7551, 0.1463, 0.1417]], "relaxed_in": "r²SCAN+U (U = 1.7 eV on Mn)", "before_relaxation": {"source": "a calculated one from the Open Quantum Materials Database", "space_group": "P1", "cell": {"a": 5.144, "b": 5.587, "c": 9.249, "alpha": 94.33, "beta": 104.26, "gamma": 97.27}, "sites": [["Li", "1a", 0, 0, 0], ["Li", "1a", 0.0014, 0.4555, 0.5323], ["Li", "1a", 0.458, 0.7017, 0.4591], ["Li", "1a", 0.5, 0.8289, 0.0552], ["Li", "1a", 0.5029, 0.2418, 0.9213], ["Li", "1a", 0.5083, 0.1581, 0.2747], ["Li", "1a", 0.5077, 0.6651, 0.7894], ["Li", "1a", 0.5209, 0.3057, 0.5803], ["Mn", "1a", 0.0016, 0.4898, 0.8407], ["Mn", "1a", 0.0227, 0.0299, 0.3317], ["Pa", "1a", 0.025, 0.5049, 0.1813], ["Pa", "1a", 0.9954, 0.9765, 0.6659], ["O", "1a", 0.1061, 0.7684, 0.4708], ["O", "1a", 0.24, 0.354, 0.0408], ["O", "1a", 0.2465, 0.85, 0.8641], ["O", "1a", 0.2483, 0.3411, 0.7063], ["O", "1a", 0.2803, 0.8474, 0.2071], ["O", "1a", 0.2853, 0.3578, 0.369], ["O", "1a", 0.7266, 0.6282, 0.6408], ["O", "1a", 0.7588, 0.1313, 0.472], ["O", "1a", 0.7596, 0.1303, 0.8007], ["O", "1a", 0.76, 0.625, 0.9881], ["O", "1a", 0.7704, 0.1427, 0.1449]]}}, "notes_on_the_results": {"notes": ["DFT reaches this structure both by itself and after a learned potential has taken the relaxation's first steps. No distortion of lower symmetry was looked for, except any that an order of spins or orbitals brings, so the crystal may be unstable against one.", "Through its 3 to 6 O, each Li shares edges with 2 to 7 Li, 0 to 3 Mn and 0 to 3 Pa, and corners with 1 to 6 Li (Li–O–Li 94 to 174°), 0 to 4 Mn and 0 to 4 Pa. Through its 6 O, Mn1 shares edges with 8 Li and 3 Pa, and corners with 7 Li. Through its 5 O, Mn2 shares edges with 4 Li and 3 Pa, and corners with 8 Li. Through its 6 O, Pa1 shares edges with 6 Li and 3 Mn, and corners with 8 Li and 1 Pa (Pa–O–Pa 156°). Through its 6 O, Pa2 shares edges with 6 Li and 3 Mn, and corners with 9 Li and 1 Pa (Pa–O–Pa 156°).", "Occupations of the d shells' natural orbitals, out of 1 for each spin, with U = 1.7 eV on Mn: Mn1, majority 0.99 × 5 and minority 0.11, 0.10, 0.04 × 2, 0.03; Mn2, majority 0.99 × 3, 0.98, 0.95 and minority 0.12, 0.09, 0.05 × 2, 0.04.", "The band gap is indirect, from the zone-boundary point k = (0, 0.5, −0.5) to Γ. Both edges of the gap belong to the spin of the positive moments. The least direct gap within one spin lies at the zone-boundary point k = (0, 0.5, −0.5). Here k is in the reciprocal axes of the conventional cell."]}, "run_times": {"relaxation_and_ground_state": ["The learned potential PET-OMat, first guess at the structure, which DFT may not use (23 atoms): 17 s on 4 vCPUs (AMD EPYC).", "r²SCAN+U single point, 25 runs (spin-polarised): from 10 s (23 atoms, 40 k-points, light settings) to 4.2 min (46 atoms, 80 k-points) on 16 vCPUs, summing to 23 min.", "r²SCAN+U relaxation, 2 runs (23 atoms, spin-polarised): 91 s (30 k-points, 11 steps) and 4.8 min (40 k-points, 13 steps) on 16 vCPUs.", "r²SCAN+U single point with band energies, 3 runs (23 atoms, spin-polarised): from 27 s (30 k-points, bands at 16 k-points) to 2.2 min (160 k-points, bands at 145 k-points) on 16 vCPUs, summing to 3.4 min.", "r²SCAN+U+SOC single point with band energies (23 atoms, 30 k-points, bands at 16 k-points): 3.0 min on 16 vCPUs (Intel Xeon).", "Together these used 9.6 vCPU-hours."]}}